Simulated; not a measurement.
{"formula": "Ba2In2Se5", "space_group": "Pbca", "property": "refractive index and optical absorption", "method": {"name": "r²SCAN+rVV10 by independent particles, moved to HSE06's gap, without excitons, local fields, phonons or spin–orbit coupling", "program": "dft", "known_error": "In our tests on 54 crystals with direct gaps over 1.2 eV, it missed the refractive index measured below the gap by 3% on average, while Abbe numbers were about a quarter too high, and absorption near the edge was often only half the measured."}, "notes": ["The onsets share the error of HSE06's gap. In our tests on 150 semiconductors to which it gave 1 to 4 eV, HSE06 missed the measured gap by 0.3 eV on average, and was up to about 1 eV too narrow in ionic ones.", "The remaining notes are on the crystal's structure and ground state.", "The gap in r²SCAN+rVV10 is typically 20 to 30% too narrow, by our tests."], "caution": "Some of these results are doubtful; see the notes after them.", "structure": {"cell": {"a": 12.254, "b": 13.684, "c": 13.19}, "sites": [["Ba", "8c", 0.0053, 0.1916, 0.0306], ["Ba", "8c", 0.2495, 0.6902, 0.7452], ["In", "8c", 0.0604, 0.5512, 0.1942], ["In", "8c", 0.2285, 0.0272, 0.465], ["Se", "8c", 0.002, 0.7268, 0.2162], ["Se", "8c", 0.0676, 0.5743, 0.8935], ["Se", "8c", 0.0888, 0.0262, 0.8758], ["Se", "8c", 0.2326, 0.0434, 0.146], ["Se", "8c", 0.2419, 0.212, 0.4879]], "relaxed_in": "r²SCAN+rVV10", "starting_structure": "a measured one from the Crystallography Open Database"}, "values": {"refractive_index_at_long_wavelengths": 2.44, "electronic_permittivity": 5.96, "refractive_index_at_589_nm": 2.64, "refractive_index_at_589_nm_by_polarisation": {"along a": 2.63, "along b": 2.69, "along c": 2.6}, "birefringence_at_long_wavelengths": 0.081, "birefringence_at_589_nm": 0.092, "abbe_number": null, "onset_of_direct_absorption_at_1_per_μm_eV": 2.5, "onset_above_band_gap_eV": 0.14, "onset_of_direct_absorption_at_10_per_μm_eV": 3.25, "direct_absorption_at_589_nm_per_μm": 0, "efficiency_of_an_ideal_solar_cell_0.5_μm_thick_by_direct_absorption_percent": 12.5}, "ground_state": {"method": "r²SCAN+rVV10", "program": "dft", "energy_above_hull_meV_per_atom": 0, "magnetic_order": "none"}, "notes_on_the_results": {"notes": ["Every transition is moved up by 0.45 eV, which makes the least direct gap 2.36 eV, as in HSE06. That is also its band gap.", "The transition across r²SCAN+rVV10's least direct gap, at Γ, is allowed: its Kane energy 2|p|²/m is 1.88 eV, as a mean over polarisations (0.00 along a, 0.00 along b and 5.6 along c).", "Some polarisation reaches 1 per μm at 2.38 eV, and at 2.67 eV all of them do, a spread of 0.29 eV. By axis, it is first reached at 2.67 eV along a, 2.58 eV along b and 2.38 eV along c.", "Up to 9 eV, the mean ε₂, smoothed by 0.1 eV, has a peak of 9.5 at 6.1 eV.", "The mean index rises by 0.2262 from 656 to 486 nm, for an Abbe number of 7.3, which doesn't count, since the crystal absorbs at or near those wavelengths.", "Sunlight (AM1.5G) offers 8.0 mA/cm² above the band gap of 2.36 eV, of which a film 500 nm thick on a mirror, with no reflection at its front, absorbs 6.6. With only the radiative loss of a perfect absorber with that gap, a film's efficiency would be 12.5%.", "Spin–orbit coupling, which is left out, narrows the band gap by 0.07 eV, and may move the onsets by as much."]}, "run_times": {"this_property": ["HSE06 single point (72 atoms, 2 k-points): 36 s on 32 vCPUs (AMD EPYC).", "r²SCAN+rVV10 single point with independent-particle optics (72 atoms, 8 k-points, 462 empty bands, k·p interpolation between the k-points): 45 min on 32 vCPUs (AMD EPYC).", "r²SCAN+rVV10 single point with independent-particle optics (72 atoms, 8 k-points, 1 k-point for the optics, 214 empty bands): 2.3 min on 16 vCPUs (AMD EPYC).", "Together these used 25 vCPU-hours."]}}